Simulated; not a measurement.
{"formula": "Hf2ZrN", "space_group": "Cmmm", "property": "Bader charges", "method": {"name": "r²SCAN, with Bader's analysis of the density", "program": "our DFT code", "known_error": "In our tests on over 100 crystals, our DFT code's and VASP's mean charges of an element differed by 0.01 e in the median, and by about 0.3 e at most, in perchlorates, where our DFT code's match a calculation with all the electrons."}, "notes": ["A Bader charge is not an oxidation state: in a salt it's usually smaller, and in an alloy it also counts how the atoms share the space.", "Our own script averages the atoms' charges, and gives any maximum of the density on a bond between two like atoms of a non-metal or metalloid to those atoms.", "Electrons between the atoms, as in an electride, count as an atom's unless the density has a maximum there.", "The values leave out spin–orbit coupling."], "structure": {"cell": {"a": 4.859, "b": 9.08, "c": 3.2}, "sites": [["Hf", "4i", 0, 0.1615, 0], ["Zr", "2c", 0.5, 0, 0.5], ["N", "2d", 0, 0, 0.5]], "relaxed_in": "r²SCAN", "starting_structure": "a calculated one, made by putting other elements into a structure from the Materials Project or the Crystallography Open Database and relaxing it with the learned potential PET-OMat"}, "values": {"mean_charges_e": {"Hf": 0.49, "Zr": 1.03, "N": -2.0}, "mean_basin_volumes_Å3": {"Hf": 20.4, "Zr": 17.8, "N": 12.1}}, "ground_state": {"method": "r²SCAN", "program": "our DFT code", "energy_above_hull_meV_per_atom": 6, "magnetic_order": "none"}, "run_times": {"this_property": ["Our DFT code, r²SCAN single point with Bader charges (4 atoms, 3,000 k-points): 24 s on 4 vCPUs (AMD EPYC)."]}}